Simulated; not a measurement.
{"formula": "TiSnS2", "space_group": "P3m1", "property": "electric field gradients and quadrupole couplings", "method": {"name": "r²SCAN+rVV10", "program": "dft", "known_error": "In our tests on 74 crystals, 83 quadrupole couplings of various elements lay typically 10% from the measured ones, and within 25% four times in five, though small ones can be far off."}, "notes": ["The gradients are for atoms at rest. Vzz is the tensor's principal value of largest size. A coupling is the size of eQVzz/h, for the isotope's tabulated quadrupole moment Q (Stone, IAEA, INDC(NDS)-0833, 2021). A site's number counts its element's sites in the structure's order.", "Spin–orbit coupling is left out, which can move the gradients at and beside Sn. In our tests it moved some heavy elements' by next to nothing, and Bi's in Bi₂Se₃ by over half."], "caution": "Some of these results are doubtful; see the notes after them.", "structure": {"cell": {"a": 3.373, "c": 8.369}, "sites": [["Ti", "1a", 0, 0, 0], ["Sn", "1b", "1/3", "2/3", 0.4932], ["S", "1b", "1/3", "2/3", 0.1741], ["S", "1c", "2/3", "1/3", 0.8281]], "relaxed_in": "r²SCAN+rVV10", "starting_structure": "a calculated one from the Alexandria database"}, "values": {"sites": {"Ti": {"Vzz_1e21_V_per_m2": -2.57, "asymmetry": 0.0, "Vzz_axis": "along c", "isotope": "49Ti", "quadrupole_coupling_size_MHz": 15.4, "highest_NQR_line_MHz": 3.29}, "Sn": {"Vzz_1e21_V_per_m2": 17.3, "asymmetry": 0.0}, "S1": {"Vzz_1e21_V_per_m2": 4.72, "asymmetry": 0.0, "isotope": "33S", "quadrupole_coupling_size_MHz": 7.92, "highest_NQR_line_MHz": 3.96}, "S2": {"Vzz_1e21_V_per_m2": 1.07, "asymmetry": 0.0, "isotope": "33S", "quadrupole_coupling_size_MHz": 1.79, "highest_NQR_line_MHz": 0.895}}}, "ground_state": {"method": "r²SCAN+rVV10", "program": "dft", "energy_above_hull_meV_per_atom": 53, "magnetic_order": "none"}, "notes_on_the_results": {"notes": ["At Sn, S1 and S2, a coarser mesh of k-points may change the gradient by up to a quarter, or by 0.04 × 10²¹ V/m² where it is small.", "The remaining notes are on the crystal's structure and ground state.", "Another structure of this formula, one from Alexandria in space group R-3m, lies 22 meV per atom below the crystal."]}, "run_times": {"this_property": ["r²SCAN+rVV10 single point with electric field gradients, 2 runs (4 atoms): 10 s (4,608 k-points) and 19 s (11,979 k-points) on 16 vCPUs (AMD EPYC)."]}}